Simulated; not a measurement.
{"formula": "YCrB4", "space_group": "Pbam", "property": "surface energy and work function", "of": {"face": "(1 0 0)", "termination": "B (out of YCrB2), with B at 0.48 Å, YCrB (out of YCrB2) at 1.43 Å and B at 2.00 Å beneath it as cut"}, "method": {"name": "r²SCAN on a slab", "program": "dft", "known_error": "In our r²SCAN tests on four faces of Fe and Ni, work functions were 0.25 to 1.0 eV too low, and Fe's mean surface energy matched measurement; other magnets' are untested."}, "notes": ["The slab was started in the crystal's magnetic order, and no other was tried at the face.", "The surface stress is rough: in our test on one face of a metal, it went from 0.8 to 1.9 N/m with the mesh and the thickness.", "The moments are sizes, for each element's outermost atoms, however deep those lie. Each is within a sphere whose radius is about 0.4 of its atom's shortest bond, so a change in that bond at the face changes the value by that alone.", "The cut isn't flat, but goes round some atoms.", "The slab is bare and stoichiometric. A learned potential (PET-OMat) chose its cut and starting positions, from which r²SCAN relaxed it. A reconstruction may have been missed, and no other thickness was tried.", "The remaining notes are on the crystal's structure and ground state.", "r²SCAN can give a metal moments that are too large, or that the real one lacks, and can choose the wrong order."], "structure": {"cell": {"a": 5.942, "b": 11.49, "c": 3.458}, "sites": [["Y", "4g", 0.1238, 0.1513, 0], ["Cr", "4g", 0.1262, 0.4173, 0], ["B", "4h", 0.0251, 0.691, 0.5], ["B", "4h", 0.113, 0.5465, 0.5], ["B", "4h", 0.1378, 0.9678, 0.5], ["B", "4h", 0.2179, 0.8155, 0.5]], "relaxed_in": "r²SCAN", "starting_structure": "a measured one from the Crystallography Open Database", "slab": {"atoms": 48, "thickness_A": 11.9, "surface_cell": {"a": 3.46, "b": 11.49, "gamma": 90.0}}}, "values": {"surface_energy_J_per_m2": 3.09, "work_function_eV": 4.38, "tensile_surface_stress_averaged_over_directions_N_per_m": 1.0, "outer_atoms_move_out_from_slab_middle_A": {"B": -0.32}, "moment_within_spheres_of_topmost_atoms_μB": {"Cr": 1.22}, "their_moment_within_spheres_in_the_crystal_μB": {"Cr": 1.66}}, "ground_state": {"method": "r²SCAN", "program": "dft", "energy_above_hull_meV_per_atom": 0, "magnetic_order": "antiferromagnetic"}, "notes_on_the_results": {"notes": ["The cut breaks 50.3 Y–B (2.62 to 2.75 Å), 15.1 Y–Cr (3.06 to 3.09 Å) and 10.1 B–B (1.80 to 1.83 Å) bonds per nm², for the two new faces together."]}, "run_times": {"this_property": ["The learned potential PET-OMat, first guess at the structure, which DFT may not use (24 atoms): 9 s on 4 vCPUs (AMD EPYC).", "The learned potential PET-OMat, screening and relaxations of candidate slabs, 4 runs: from 37 s (at most 96 atoms, 1 face) to 3.2 min (at most 96 atoms, 12 faces) on 16 vCPUs, summing to 7.9 min.", "r²SCAN relaxation in a fixed cell, 3 runs (spin-polarised, cell with vacuum): from 66 s (24 atoms, 77 k-points, 7 steps) to 8.4 min (120 atoms, 16 k-points, 5 steps) on 16 vCPUs (AMD EPYC), summing to 12 min.", "r²SCAN single point (120 atoms, 30 k-points, spin-polarised, cell with vacuum): 6.3 min on 32 vCPUs (AMD EPYC).", "r²SCAN single point, 5 runs (spin-polarised): from 68 s (24 atoms, 160 k-points, cell with vacuum) to 3.3 min (24 atoms, 900 k-points) on 16 vCPUs (AMD EPYC), summing to 10 min.", "Together these used 11 vCPU-hours.", "These runs were for 3 cuts of its faces together."]}}